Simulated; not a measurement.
{"formula": "YbP", "space_group": "Fm-3m", "property": "relaxed structure and ground state", "method": {"name": "r²SCAN", "program": "VASP 6.6.1", "in_general": "The crystal is relaxed with density functional theory in VASP, a plane-wave PAW code, using r²SCAN, a meta-GGA functional, with spin. DFT starts from a learned potential's guess (PET-MAD or PET-OMat) where that lies near the starting structure, and from the starting structure too where the guess goes far. A few collinear magnetic orders are tried wherever a moment survives, and the relaxation keeps the starting symmetry unless such an order lowers it. All this is at 0 K, for perfectly ordered crystals, without zero-point energy, spin–orbit coupling, a Hubbard U or long-range dispersion forces. VASP gives the energies, forces and stresses, and our own optimiser moves the atoms and the cell, with the stress corrected for the finite cutoff.", "caveats": ["r²SCAN binds trivalent Yb too weakly, by about 0.6 eV for each Yb atom beyond its usual error, and divalent YbCl₂ by 0.4, in our tests against measurement. It also puts Yb's filled 4f levels too high, which narrows the gap of a compound of divalent Yb or closes it."]}, "notes": ["r²SCAN binds trivalent Yb too weakly, by about 0.6 eV for each Yb atom beyond its usual error, and divalent YbCl₂ by 0.4, in our tests against measurement. It also puts Yb's filled 4f levels too high, which narrows the gap of a compound of divalent Yb or closes it."], "structure": {"cell": {"a": 5.607}, "sites": [["Yb", "4a", 0, 0, 0], ["P", "4b", 0.5, 0.5, 0.5]], "relaxed_in": "r²SCAN", "starting_structure": "a calculated one from the Materials Project", "before_relaxation": {"space_group": "Fm-3m", "cell": {"a": 5.8}, "sites": [["Yb", "4a", 0, 0, 0], ["P", "4b", 0.5, 0.5, 0.5]]}}, "values": {"volume_Å3_per_atom": 22.04, "density_g_per_cm3": 7.69, "formation_energy_eV_per_atom": -1.44, "cohesive_energy_eV_per_atom": 4.17, "band_gap_eV": 0.0, "magnetic_order": "antiferromagnetic", "net_spin_moment_μB_per_formula_unit": 0.0, "largest_atomic_spin_moment_μB": 0.49}, "notes_on_the_results": {"notes": ["Relaxed YbP: space group Fm-3m, 2 atoms in the primitive cell, 22.04 Å³ per atom, 7.69 g/cm³", "Neighbours: Yb has 6 P at 2.80 Å [YbP₆ octahedron]. P has 6 Yb at 2.80 Å. The shortest Yb–Yb distance is 3.96 Å.", "Formation energy: −1.440 eV per atom, from fcc Yb (space group Fm-3m) and black P (space group Cmce; measured enthalpies usually start from red P or else from white P, which lies higher).", "Magnetism: antiferromagnetic, with no net moment. Spins are opposed in half of the Yb–Yb pairs at 3.96 Å and in all at 5.61 Å. The spins form alternating (111) layers, 3.2 Å apart. The moments within atomic spheres, whose radii are about 0.4 of each atom's shortest bond and so grow with it, are Yb ±0.49 μB.", "This is the lowest state found from four collinear starts. On the structure relaxed from parallel spins, rougher runs with fewer k-points give the states these energies in meV per Yb, by the share of Yb–Yb pairs that are opposed: this order (half at 3.97 Å), −18.6; parallel, 0; 2/3 at 3.97 Å (0.4 μB on Yb), +0.5; no moments, +7.0. With each relaxed and with the full k-points, this state lies 21 meV per Yb below parallel spins.", "This order strains the crystal by up to 0.9%, which is averaged out in the structure above.", "Band gap (r²SCAN): none, so it is a metal. The density of states at the Fermi level, averaged over about 0.1 eV, is 2.09 per eV per atom."]}, "run_times": {"this_calculation": ["VASP, r²SCAN single point, 6 runs (light settings): from 29 s (2 atoms, 1,024 k-points) to 6.9 min (4 atoms, 512 k-points, spin-polarised) on 4 vCPUs (AMD EPYC), summing to 20 min.", "The learned potential PET-OMat, finite-difference Hessian to precondition DFT's relaxation, 4 runs: from 9 s (2 atoms) to 11 s (4 atoms) on 4 vCPUs (AMD EPYC), summing to 39 s.", "VASP, r²SCAN relaxation (2 atoms, 1,024 k-points, spin-polarised, 5 steps): 21 min on 4 vCPUs (AMD EPYC).", "VASP, r²SCAN relaxation, 3 runs (spin-polarised): from 2.0 min (2 atoms, 14×14×14 k-mesh, 2 steps) to 34 min (4 atoms, 1,372 k-points, 3 steps) on 16 vCPUs, summing to 40 min.", "VASP, r²SCAN single point with band energies (4 atoms, 1,372 k-points, bands at 150 k-points, spin-polarised): 9.6 min on 16 vCPUs (AMD EPYC).", "Together these used 16 vCPU-hours."]}}